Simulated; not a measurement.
{"formula": "KSr2PuO5", "space_group": "Immm", "property": "magnetic ground state among collinear orders", "method": {"name": "r²SCAN", "program": "dft", "known_error": "On compounds of Ce, Yb and the actinides in our tests, it told rightly whether a magnet has a net moment or is an antiferromagnet in 29 of 41, and gave moments to 30 of 43 that have no magnetic order."}, "notes": ["The moments are spins alone, and a site's is that within a sphere whose radius is about 0.4 of its atom's shortest bond.", "A label such as O2 counts that element's sites, in the structure's order.", "The values with spin–orbit coupling rest on a further run, with no atom moved and the spins started along c. All the others leave it out. A small change in an actinide's spin doesn't show that the coupling matters little.", "A partly filled 5f shell has several states in r²SCAN, and a calculation can end in one that is up to 0.1 eV per atom above the lowest, with another gap and another ranking of the magnetic orders.", "The moments on plutonium are the spins alone, without the orbital moment, which opposes the spin and is usually as large or larger. The real moments on plutonium, and their order, may be quite different, or they may vanish.", "r²SCAN puts the filled 5f levels of plutonium too high and the empty ones too low, so the real gap may be much wider than r²SCAN's, as it was by 1.5 to 2 eV in our tests of three dioxides."], "caution": "Some of these results are doubtful; see the notes after them.", "structure": {"cell": {"a": 4.294, "b": 6.264, "c": 11.768}, "sites": [["K", "2a", 0, 0, 0], ["Sr", "4j", 0.5, 0, 0.2781], ["Pu", "2c", 0.5, 0.5, 0], ["O", "2d", 0.5, 0, 0.5], ["O", "8l", 0, 0.2233, 0.3644]], "relaxed_in": "r²SCAN", "starting_structure": "a calculated one from the Alexandria database"}, "values": {"magnetic_order": "antiferromagnetic", "kind_of_order_is_decided_in_this_method": false, "net_moment_μB_per_formula_unit": 0.0, "site_moments_μB": {"Pu": [2.73, -2.73], "O2": [0.05, -0.05]}, "with_spin_orbit": {"sizes_of_spin_moments_μB": {"Pu": 2.53}}, "without_it_on_the_same_k_points": {"sizes_of_spin_moments_μB": {"Pu": 2.73}}, "list_of_orders_from_another_structure_or_filling": [{"order": "the ground state's order (spins opposed in none of the Pu–Pu pairs at 4.33 Å, all at 6.25 Å and half at 6.97 Å)", "energy_meV_per_magnetic_atom": -96}, {"order": "spins opposed in all of the Pu–Pu pairs at 4.33 Å, all at 6.25 Å and half at 6.97 Å", "energy_meV_per_magnetic_atom": -49}, {"order": "spins opposed in all of the Pu–Pu pairs at 4.33 Å, none at 6.25 Å and half at 6.97 Å", "energy_meV_per_magnetic_atom": -40}, {"order": "spins opposed in none of the Pu–Pu pairs at 4.33 Å, none at 6.25 Å and all at 6.97 Å", "energy_meV_per_magnetic_atom": -0.5}, {"order": "parallel spins", "energy_meV_per_magnetic_atom": 0}]}, "ground_state": {"method": "r²SCAN", "program": "dft", "energy_above_hull_meV_per_atom": 44}, "notes_on_the_results": {"notes": ["A run with spin–orbit coupling can settle in several states, so it was started both afresh and from the saved density of a run without the coupling. The start from the density gives the values with the coupling, since it ended 83 meV per Pu atom below the fresh start, which had a gap of 0.83 eV. These starts can't rule out a still lower state. Each run that read the density was on the DFT code, and its time includes a repeat of the run that saved it.", "By their coarse meshes of k-points, the list's energies can be several meV off.", "The magnetic order is undecided, since the lowest states are too close to rank with confidence. One of them has a net moment of 3.0 μB per formula unit, and the values are for another. Spins are parallel out to 4.29 Å, and opposed in all of the Pu–Pu pairs at 6.26 Å and in half at 7.00 Å. The spins form alternating (011) layers, 5.5 Å apart. The pairs that O bridges at over 140° are Pu–O–Pu at 4.29 Å (180°), all parallel.", "This is the lowest state found from six collinear starts. The list's distances and energies, per Pu, are from rougher runs with fewer k-points, on the structure to which parallel spins first relaxed. With the two compared states relaxed and with the full k-points, this state lies 0.3 meV per Pu below parallel spins. The list leaves out the state without moments, which lies at +1479.", "Parallel spins gain 109 meV per Pu by a distortion that changes the crystal's symmetry, to which an opposed order led, and the comparison allows for that. Much of that gain may come from another filling of the f orbitals, and not from the atoms' moves.", "In its magnetic order, a distortion strains the crystal by up to 0.4% and shifts atoms by up to 0.06 Å, which is averaged out in the structure that is given.", "The list is from before parallel spins gained 109 meV per Pu, so its differences hold much of that gain, and aren't couplings of the spins."]}}